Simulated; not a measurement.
{"formula": "CoBO3", "space_group": "R-3c", "property": "electronic permittivity and Born charges", "method": {"name": "HSE06 perturbation theory, with the ions held, on the structure from r²SCAN+U (U = 2.3 eV on Co)", "program": "dft", "known_error": "In our tests of HSE06 on 19 crystals without moments, the electronic permittivity was typically 2% from the measured one, and at worst 35% too low."}, "notes": ["The indices and the reflectance, at normal incidence, hold well below the gap and above the vibrations, and the polarisability is by Clausius and Mossotti's relation. A single permittivity is a mean over directions, and the single index and the reflectance follow from the mean electronic permittivity. The principal indices are listed lowest first, and the birefringence is their spread.", "Tensors have x along a and y in the plane of a and b, and a Born tensor is that of the atom at its site's listed position, with a row for each direction of the field.", "The structure's stability wasn't tested in HSE06.", "The remaining notes are on the crystal's structure and ground state.", "In a compound of low-spin Fe, Co or Ni without moments, the gap in r²SCAN+U can be too wide as well as too narrow."], "values": {"electronic_permittivity": 5.03, "refractive_index": 2.24, "principal_refractive_indices": [2.181, 2.275, 2.275], "birefringence": 0.094, "reflectance_below_the_gap": 0.147, "electronic_polarisability_Å3_per_formula_unit": 5.36, "electronic_permittivity_tensor": [[5.17, 0, 0], [0, 5.17, 0], [0, 0, 4.76]], "born_charges_e": [{"site": "Co", "mean": 2.71, "tensor": [[2.48, -0.3, 0], [0.3, 2.48, 0], [0, 0, 3.16]]}, {"site": "B", "mean": 2.37, "tensor": [[3.01, 0, 0], [0, 3.01, 0], [0, 0, 1.08]]}, {"site": "O", "mean": -1.69, "tensor": [[-2.16, 0, 0], [0, -1.5, -0.71], [0, -0.56, -1.41]]}]}, "structure": {"cell": {"a": 4.456, "c": 13.67}, "sites": [["Co", "6b", 0, 0, 0], ["B", "6a", 0, 0, 0.25], ["O", "18e", 0.3081, 0, 0.25]], "relaxed_in": "r²SCAN+U (U = 2.3 eV on Co)", "starting_structure": "a calculated one from the Open Quantum Materials Database"}, "ground_state": {"method": "r²SCAN+U", "program": "dft", "energy_above_hull_meV_per_atom": 49, "magnetic_order": "none"}, "run_times": {"this_property": ["HSE06 single point (10 atoms, 4×4×4 k-mesh): 7 s on 16 vCPUs (AMD EPYC).", "HSE06 DFPT permittivity and Born charges with their ground state (10 atoms, 4×4×4 k-mesh, further k-points of its own for the field's response): 20 s on 16 vCPUs (AMD EPYC).", "Together these used 7.2 vCPU-minutes."]}}